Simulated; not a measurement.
{"formula": "CHKN2", "space_group": "P2_12_12_1", "property": "relaxed structure and formation energy", "method": {"name": "r²SCAN+rVV10", "program": "dft", "known_error": "On molecular and organic crystals with hydrogen in our tests, none with a Hubbard U, it put 14 formation energies 0.1 eV per atom below their measured enthalpies, and made volumes 5% too small, on average. Its competing phases and elements may have used one too. Put on one zero, their energies agreed within 0.13 meV per atom in nine of ten, but about one magnetic run in fifty ended in another state."}, "notes": ["The hull is built from a list of measured and predicted phases of these elements, in the same method. Most of those were relaxed by a learned potential and then loosely by DFT, which in a few left the potential's cell as it was.", "The formation energy leaves out zero-point energy, which matters with so much hydrogen, and in our tests those of compounds rich in N–H bonds lay 0.06 to 0.19 eV per atom below their measured enthalpies.", "The groups are judged by their atoms' distances, and leave out bonds to metals.", "A label such as K1 counts that element's sites, in the structure's order.", "The formation energy is relative to bcc K, graphite, N₂ molecules and H₂ molecules.", "Our list of phases has no other structure of this formula, so none was compared.", "The gap in r²SCAN+rVV10 is typically 20 to 30% too narrow, by our tests."], "values": {"formation_energy_eV_per_atom": -0.411, "energy_above_hull_meV_per_atom": 21, "cohesive_energy_eV_per_atom": 4.52, "band_gap_eV": 4.4, "gap_is_direct": true, "least_direct_gap_eV": 4.4, "density_g_per_cm3": 1.91, "volume_Å3_per_atom": 13.9, "magnetic_order": "none", "covalent_groups_of_non_metals_per_formula_unit": {"CHN2": 1}, "dimensions_of_bonding": 3, "is_polar": false, "nearest_neighbours_Å": {"N–H": 1.03, "C–N": 1.19, "K–N": 2.8}, "neighbours": {"K1": "7 N at 2.80 to 3.04 Å and 1 C at 2.98 Å [1 more N at 3.35 Å]", "K2": "8 N at 2.80 to 3.19 Å and 1 C at 2.98 Å [1 more C at 3.36 Å]", "C1 and C2": "2 N at 1.19 to 1.27 Å (174° apart) and 1 K at 2.98 Å", "N1 and N3": "1 C at 1.19 Å and 4 K at 2.80 to 3.19 Å", "N2": "1 H at 1.03 Å, 1 C at 1.27 Å and 3 K (1 at 2.84, 1 at 2.94 and 1 at 2.98 Å)", "N4": "1 H at 1.03 Å, 1 C at 1.27 Å and 4 K at 2.82 to 3.17 Å", "H1": "1 N at 1.03 Å, facing 1 N at 2.00 Å (N–H···N 152°)", "H2": "1 N at 1.03 Å, facing 1 N at 2.00 Å (N–H···N 154°)"}, "shortest_distances_of_other_pairs_Å": {"K–K": 3.79}, "lowest_mixture_of_other_formulas": [{"formula": "C3H6N6", "space_group": "P2_1/c", "share_of_atoms": 0.5, "formation_energy_eV_per_atom": -0.23}, {"formula": "K2CN2", "space_group": "C2/m", "share_of_atoms": 0.5, "formation_energy_eV_per_atom": -0.634, "structure_is_from": "the Materials Project"}], "energy_above_that_mixture_meV_per_atom": 21}, "measured": ["Measured at an unlisted temperature: a = 7.087 Å, b = 9.014 Å and c = 9.090 Å (Schnick and Huppertz, Zeitschrift für anorganische und allgemeine Chemie 621, 1703, 1995; COD 1534665). The relaxed volume is 4.2% smaller. In the measured cell, the relaxed fractional coordinates put every atom but H within 0.11 Å of its measured place, and every H within 0.40 Å. A measured place of H is often rough, above all where it was found with X-rays, which hardly see H and put it too near the atom that it is bonded to.", "Measured: volume 14.52 Å³/atom (diffraction)."], "structure": {"cell": {"a": 7.059, "b": 8.863, "c": 8.89}, "sites": [["K", "4a", 0.0087, 0.2463, 0.1452], ["K", "4a", 0.2384, 0.106, 0.5094], ["C", "4a", 0.0185, 0.2548, 0.8097], ["C", "4a", 0.2291, 0.4413, 0.4951], ["N", "4a", 0.114, 0.4335, 0.3972], ["N", "4a", 0.1152, 0.8499, 0.703], ["N", "4a", 0.1324, 0.1574, 0.8301], ["N", "4a", 0.1371, 0.5607, 0.0908], ["H", "4a", 0.0752, 0.9533, 0.7442], ["H", "4a", 0.1729, 0.5209, 0.1955]], "relaxed_in": "r²SCAN+rVV10", "before_relaxation": {"source": "a measured one from the Crystallography Open Database", "space_group": "P2_12_12_1", "cell": {"a": 7.087, "b": 9.014, "c": 9.09}, "sites": [["K", "4a", 0.0181, 0.2504, 0.1474], ["K", "4a", 0.2354, 0.1035, 0.5117], ["C", "4a", 0.0247, 0.2543, 0.81], ["C", "4a", 0.2244, 0.4422, 0.4871], ["N", "4a", 0.1098, 0.4411, 0.3941], ["N", "4a", 0.1116, 0.8467, 0.7106], ["N", "4a", 0.138, 0.1623, 0.8338], ["N", "4a", 0.1403, 0.5648, 0.0808], ["H", "4a", 0.0681, 0.9276, 0.7333], ["H", "4a", 0.1795, 0.535, 0.1542]]}}, "notes_on_the_results": {"notes": ["DFT reaches this structure both by itself and after a learned potential has taken the relaxation's first steps. No distortion of lower symmetry was looked for, except any that an order of spins or orbitals brings, so the crystal may be unstable against one.", "The relaxed crystal is itself among the listed phases, one from the Materials Project, and the Materials Project or the COD lists a sample in its space group.", "No moments survive from a start with parallel spins.", "The band gap is direct, at Γ."]}, "run_times": {"relaxation_and_ground_state": ["The learned potential PET-MAD, first guess at the structure, which DFT may not use (40 atoms): 15 s on 4 vCPUs (AMD EPYC).", "r²SCAN+rVV10 single point, 3 runs (40 atoms): from 13 s (16 k-points, spin-polarised) to 16 s (72 k-points) on 16 vCPUs (AMD EPYC), summing to 43 s.", "r²SCAN+rVV10 relaxation, 2 runs (40 atoms): 14 s (16 k-points, 8 steps) and 24 s (3×3×3 k-mesh, 7 steps) on 16 vCPUs (AMD EPYC).", "r²SCAN+rVV10 single point with band energies, 2 runs (40 atoms, 16 k-points): 10 s (bands at 4 k-points) and 23 s (bands at 39 k-points) on 16 vCPUs (AMD EPYC).", "Together these used 31 vCPU-minutes."]}}